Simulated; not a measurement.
{"material": "amorphous C₅₉Si₃₅H₆ at 2.632 g/cm³", "family": "covalent amorphous films", "design": {"base": "C", "second": "H", "second_percent": 6, "third": "Si", "third_percent": 35, "fourth": null, "fourth_percent": 0, "packing": 99}, "nominal_atomic_percent": {"C": 59.0, "H": 6.0, "Si": 35.0}, "method": "One cell of this glass, which learned potentials quenched from the melt and DFT then relaxed. One cell's values scatter about the glass's. Springs hindered gas molecules from forming while it was hot, and where there is Si they also hinder any O from bonding to C or H. The density is an input. So fast a quench leaves far more dangling bonds than a real film has, and the composition may really crystallise or unmix. VASP then calculated the cells in r²SCAN+rVV10 at one k-point, without spin. A cell counts as relaxed if no force is over 0.15 eV/Å. A learned potential proposes how the ions follow a strain or a field, and directions in which it slides are pinned. That can leave one cell's modulus a fifth too high. The moduli are Voigt's averages, an upper bound. Neighbours are counted within 0.4 Å of the sum of their covalent radii but not across four-membered rings, and their means are over the atoms other than hydrogen. The mean bond length averages each kind of bond's median, and leaves out bonds to hydrogen. The formation energy is from the elements' crystals and molecules, whose runs had their own cutoff and k-meshes, with no correction. The electrons' responses are plain r²SCAN's. The spectrum is of independent electrons on a finer mesh, with the empty bands raised by HSE06's shift. The index is at 633 nm, from ε∞ in a finite field, with that spectrum's dispersion. A defect's absorption can pull a cell's index below √ε∞.", "check_against_measurements": {"summary": "Against measurements on deposited films, at their measured densities, this method's mean error, and its root-mean-square error in a change, were: Young's modulus 15% high and 31% (9 cases, and 4 with no value); index 31% high and 76% (10 cases, and 7 with no value); dielectric constant κ 4% low and 23% (13 cases, and 1 with no value). Over amorphous materials of all sorts, they were 1% high and 2% for 50 bond lengths, and 1% high and 13% for 53 coordination numbers. The index did no better than predicting no change. No formation energy or thermal conductivity was compared.", "properties": {"Young's modulus": {"bar": "missed, with an error in a change of 31%, against a bar of 22% and 143% for predicting no change", "least_change_taken_as_resolved": "37%"}, "dielectric constant κ": {"bar": "missed, with an error in a change of 23%, against a bar of 15% and 40% for predicting no change", "least_change_taken_as_resolved": "27%"}, "mean bond length": {"bar": "missed, with an error in a change of 2.7% among films, against a bar of 2% and 22% for predicting no change", "least_change_taken_as_resolved": "4%"}, "mean coordination number": {"bar": "missed, with an error in a change of 13% (15% among films), against a bar of 10% and 69% for predicting no change", "least_change_taken_as_resolved": "17%"}}, "failed": {"refractive index": "an error in a change of 76%, against a bar of 3.5% and 18% for predicting no change"}}, "atoms_in_the_cell": {"C": 61, "H": 6, "Si": 36}, "density_g_per_cm3": 2.632, "youngs_modulus_gpa": 241.748, "mean_coordination": 3.711, "mean_bond_length_angstrom": 1.807, "formation_energy_ev_per_atom": 0.319, "pressure_gpa": 3.078, "bulk_modulus_gpa": 155.129, "shear_modulus_gpa": 97.458, "hse06_gap_between_levels_at_gamma_ev": 0.172, "failures": ["It gave no response to a field. Its gap in r²SCAN is under 0.25 eV, which is too narrow for a finite field."], "structure_from_the_learned_potential": {"cubic_cell_side_angstrom": 10.335, "positions_angstrom": {"C": [[2.334, 2.009, 1.304], [5.112, 4.99, 9.835], [9.5, 1.146, 3.875], [1.562, 2.303, 4.999], [2.604, 2.695, 0.097], [8.355, 3.072, 1.83], [4.273, 4.712, 3.758], [4.468, 7.581, 10.004], [0.98, 2.026, 1.935], [7.612, 6.948, 0.778], [1.322, 5.229, 6.176], [6.584, 9.245, 4.207], [0.141, 7.72, 4.549], [8.243, 5.725, 0.802], [6.573, 7.247, 5.573], [3.404, 8.849, 1.28], [9.841, 0.325, 9.541], [9.692, 2.984, 7.142], [2.097, 9.946, 3.227], [2.228, 6.979, 2.529], [3.024, 7.855, 5.432], [4.26, 5.319, 0.544], [3.851, 4.427, 4.992], [7.062, 2.505, 5.847], [3.641, 2.089, 9.684], [7.082, 7.073, 3.155], [7.084, 9.689, 0.573], [9.443, 0.512, 5.337], [6.984, 9.052, 1.823], [1.772, 7.736, 7.958], [2.796, 3.175, 7.648], [1.863, 3.801, 8.458], [7.416, 7.581, 9.828], [4.393, 6.327, 7.22], [9.511, 1.606, 9.794], [4.362, 10.057, 9.554], [6.323, 0.868, 2.692], [10.07, 5.605, 8.921], [7.244, 5.633, 3.346], [3.689, 2.286, 8.305], [5.386, 9.523, 6.443], [9.23, 8.402, 7.358], [3.402, 0.944, 1.44], [4.608, 1.531, 7.457], [5.256, 3.236, 2.043], [7.257, 7.693, 1.934], [7.516, 0.707, 7.885], [7.462, 8.958, 9.783], [2.951, 9.955, 1.963], [7.227, 6.739, 8.636], [3.119, 7.428, 1.569], [3.868, 6.699, 0.586], [6.799, 7.865, 4.288], [10.324, 4.738, 3.424], [6.624, 9.818, 2.956], [8.674, 5.545, 6.052], [6.387, 9.942, 5.469], [4.193, 8.87, 0.049], [1.804, 3.677, 9.827], [7.248, 3.165, 4.497], [4.294, 0.982, 0.119]], "H": [[10.105, 9.69, 1.773], [3.452, 10.065, 8.921], [9.78, 7.861, 3.709], [1.041, 0.918, 7.382], [0.313, 10.175, 10.087], [10.189, 8.058, 9.921]], "Si": [[1.41, 5.345, 2.24], [5.669, 0.123, 8.099], [2.533, 6.593, 6.807], [8.576, 9.702, 8.53], [6.486, 3.809, 9.131], [4.819, 7.757, 6.077], [1.924, 8.114, 3.954], [5.321, 6.493, 8.798], [2.874, 1.043, 4.355], [10.174, 9.082, 5.856], [7.679, 0.761, 6.056], [0.415, 2.805, 3.615], [3.688, 4.316, 2.014], [8.646, 4.842, 2.381], [9.926, 2.753, 0.824], [0.405, 0.363, 2.645], [8.396, 2.276, 8.471], [7.89, 1.939, 3.217], [6.032, 4.249, 3.396], [7.935, 7.139, 6.944], [5.068, 4.874, 6.308], [3.805, 0.281, 6.309], [8.459, 3.707, 6.011], [6.741, 3.046, 0.874], [0.154, 7.452, 8.606], [0.416, 4.508, 7.628], [2.405, 3.723, 5.855], [8.281, 5.312, 9.335], [4.627, 1.662, 2.837], [7.032, 5.534, 5.184], [2.075, 9.041, 6.722], [0.514, 4.808, 0.163], [10.299, 5.843, 5.017], [0.324, 1.622, 6.302], [5.759, 2.896, 7.076], [6.209, 0.93, 0.776]]}}, "structure_relaxed_by_dft": {"cubic_cell_side_angstrom": 10.335, "positions_angstrom": {"C": [[2.499, 2.252, 1.461], [5.082, 4.96, 9.814], [9.528, 1.161, 3.893], [1.562, 2.295, 5.024], [2.628, 2.714, 0.075], [8.407, 3.042, 1.843], [4.199, 4.639, 3.693], [4.489, 7.558, 10.033], [1.026, 2.104, 1.982], [7.531, 6.923, 0.761], [1.305, 5.239, 6.155], [6.604, 9.243, 4.222], [0.137, 7.751, 4.551], [8.117, 5.65, 0.769], [6.567, 7.255, 5.588], [3.397, 8.852, 1.27], [9.826, 0.336, 9.571], [9.667, 3.005, 7.144], [2.12, 9.974, 3.224], [2.162, 7.009, 2.507], [3.032, 7.846, 5.417], [4.203, 5.255, 0.519], [3.836, 4.401, 4.963], [7.051, 2.507, 5.82], [3.622, 2.066, 9.672], [7.059, 7.065, 3.154], [7.034, 9.682, 0.576], [9.45, 0.519, 5.362], [6.955, 9.03, 1.819], [1.783, 7.729, 7.96], [2.811, 3.186, 7.635], [1.879, 3.817, 8.436], [7.374, 7.581, 9.83], [4.385, 6.294, 7.2], [9.509, 1.628, 9.813], [4.366, 10.051, 9.567], [6.366, 0.859, 2.714], [10.053, 5.603, 8.937], [7.229, 5.62, 3.342], [3.678, 2.274, 8.289], [5.402, 9.486, 6.482], [9.238, 8.41, 7.381], [3.479, 0.974, 1.478], [4.622, 1.523, 7.463], [5.321, 3.199, 2.019], [7.217, 7.668, 1.919], [7.527, 0.719, 7.876], [7.392, 8.965, 9.761], [2.958, 9.989, 1.94], [7.196, 6.735, 8.622], [3.093, 7.429, 1.553], [3.843, 6.66, 0.608], [6.795, 7.859, 4.279], [10.299, 4.767, 3.428], [6.645, 9.808, 2.959], [8.672, 5.574, 6.036], [6.384, 9.938, 5.475], [4.203, 8.85, 0.053], [1.825, 3.684, 9.809], [7.267, 3.161, 4.467], [4.308, 0.972, 0.121]], "H": [[10.156, 9.743, 1.743], [3.487, 10.036, 8.887], [9.778, 7.899, 3.703], [1.023, 0.936, 7.454], [0.321, 10.19, 10.095], [10.191, 8.062, 9.953]], "Si": [[1.329, 5.419, 2.237], [5.696, 0.102, 8.128], [2.527, 6.585, 6.794], [8.559, 9.702, 8.544], [6.459, 3.783, 9.128], [4.807, 7.743, 6.071], [1.919, 8.151, 3.955], [5.289, 6.474, 8.784], [2.896, 1.046, 4.371], [10.189, 9.093, 5.873], [7.683, 0.787, 6.054], [0.413, 2.828, 3.64], [3.627, 4.08, 1.947], [8.632, 4.826, 2.376], [9.973, 2.751, 0.854], [0.456, 0.411, 2.637], [8.409, 2.262, 8.46], [7.928, 1.93, 3.226], [6.002, 4.232, 3.385], [7.926, 7.161, 6.943], [5.074, 4.856, 6.26], [3.826, 0.264, 6.327], [8.456, 3.722, 5.963], [6.829, 3.046, 0.867], [0.155, 7.456, 8.622], [0.415, 4.528, 7.62], [2.391, 3.726, 5.851], [8.248, 5.31, 9.292], [4.688, 1.638, 2.856], [7.038, 5.554, 5.167], [2.098, 9.03, 6.727], [0.516, 4.787, 0.152], [10.288, 5.878, 5.0], [0.327, 1.624, 6.338], [5.767, 2.885, 7.064], [6.21, 0.953, 0.782]]}}, "run_times": ["melt and quenches on learned NEPs in LAMMPS, and an anneal on PET-MAD-S 1.6, 6 runs (102 to 103 atoms): 5,402 to 7,605 s each on 4 vCPUs (AMD EPYC).", "r²SCAN+rVV10 relaxation in VASP, 5 runs (102 to 103 atoms): 582 to 1,237 s each on 16 vCPUs (AMD EPYC, Intel Xeon).", "a step, with no result, 3 runs: 39 to 80 s each on 16 vCPUs (AMD EPYC, Intel Xeon).", "r²SCAN+rVV10 elastic constants in VASP, 4 runs (102 to 103 atoms): 548 to 1,267 s each on 16 vCPUs (AMD EPYC).", "HSE06 levels in VASP, 3 runs (102 to 103 atoms): 206 to 922 s each on 16 vCPUs (AMD EPYC).", "r²SCAN optical spectrum in VASP, 3 runs (102 to 103 atoms): 417 to 525 s each on 16 vCPUs (AMD EPYC).", "r²SCAN+rVV10 elastic constants in VASP, with no result: 203 s on 16 vCPUs (Intel Xeon)."]}